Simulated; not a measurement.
{"formula": "La2Pd3Sn2", "space_group": "C2/m", "property": "Bader charges", "method": {"name": "r²SCAN, with Bader's analysis of the density", "program": "our DFT code", "known_error": "In our tests on over 100 crystals, our DFT code's and VASP's mean charges of an element differed by 0.01 e in the median, and by about 0.3 e at most, in perchlorates, where our DFT code's match a calculation with all the electrons."}, "notes": ["Sites are numbered by element in the order of the structure's list, and are given only where an element's atoms differ by 0.05 e or more.", "A Bader charge is not an oxidation state: in a salt it's usually smaller, and in an alloy it also counts how the atoms share the space.", "Our own script averages the atoms' charges, and gives any maximum of the density on a bond between two like atoms of a non-metal or metalloid to those atoms.", "Electrons between the atoms, as in an electride, count as an atom's unless the density has a maximum there.", "The values leave out spin–orbit coupling."], "structure": {"cell": {"a": 11.613, "b": 4.238, "c": 7.234, "beta": 114.24}, "sites": [["La", "4i", 0.3722, 0, 0.2416], ["Pd", "2a", 0, 0, 0], ["Pd", "4i", 0.1023, 0, 0.4318], ["Sn", "4i", 0.3455, 0, 0.7593]], "relaxed_in": "r²SCAN", "starting_structure": "a calculated one from the Alexandria database"}, "values": {"mean_charges_e": {"La": 1.46, "Pd": -0.82, "Sn": -0.23}, "charges_of_unlike_sites_e": {"Pd1": -0.7, "Pd2": -0.88}, "mean_basin_volumes_Å3": {"La": 23.0, "Pd": 22.2, "Sn": 24.9}}, "ground_state": {"method": "r²SCAN", "program": "our DFT code", "energy_above_hull_meV_per_atom": 83, "magnetic_order": "none"}, "run_times": {"this_property": ["Our DFT code, r²SCAN single point with Bader charges (7 atoms, 576 k-points): 17 s on 16 vCPUs (AMD EPYC)."]}}